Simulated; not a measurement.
{"formula": "Ca2Zn3GaAl4", "space_group": "P-4m2", "property": "optical response and colour of a metal", "method": {"name": "r²SCAN", "program": "dft", "known_error": "In our tests on 21 metals, its reflectance near 633 nm missed the measured one by 4 percentage points in the median, but by 19 to 28 in copper, TiN and AuAl₂, and in an earlier test by 38 in VN."}, "notes": ["The spectrum is that of independent particles, without local fields or spin–orbit coupling. The free electrons' damping isn't calculated, but taken as 0.1 eV. The transitions between bands are smeared by 0.1 eV, and their lifetimes, which would smooth peaks and dips, are left out.", "A reflectance is a flat surface's at normal incidence, and the colour is that of its mirror reflection in daylight. They and ε are means over polarisations. The film is free-standing and has that mean ε, and the sunlight is AM1.5G. The sphere is far smaller than the wavelength, and a value for a range is a mean over photon energy.", "The lowest plasmon is taken as the first energy at which ε₁ rises through zero with an ε₂ under 2, or under 5 if that zero is sharp. The strongest peak of energy loss can lie far higher. Over 8 eV ε₁ often grazes zero, so the plasmon can be many eV wide, and another zero could have counted. Its energy hasn't been tested against measurement."], "structure": {"cell": {"a": 4.153, "c": 11.208}, "sites": [["Ca", "2g", 0, 0.5, 0.2522], ["Zn", "1a", 0, 0, 0], ["Zn", "2g", 0, 0.5, 0.6391], ["Ga", "1b", 0.5, 0.5, 0], ["Al", "1c", 0.5, 0.5, 0.5], ["Al", "1d", 0, 0, 0.5], ["Al", "2g", 0, 0.5, 0.8611]], "relaxed_in": "r²SCAN", "starting_structure": "a calculated one from the Alexandria database"}, "values": {"unscreened_plasma_energy_of_free_electrons_eV": 5.3, "least_unscreened_plasma_energy_over_polarisations_eV": 4.02, "polarisation_of_plasmon_and_onset": "across c", "lowest_plasmon_eV": 13.13, "interband_onset_eV": null, "reflectance_percent": {"450 nm": 59, "550 nm": 58, "633 nm": 56, "650 nm": 56}, "permittivity_at_633_nm": {"ε1": 4.2, "ε2": 27}, "interband_ε2": {"0.5 eV": 27, "0.75 eV": 20, "1 eV": 19, "1.25 eV": 15, "1.5 eV": 20, "2 eV": 27, "3 eV": 23, "5 eV": 5.1}, "colour_CIELAB": {"L*": 81, "a*": 1, "b*": -1, "C*": 2}, "sunlight_absorbed_by_an_opaque_piece_percent": 40, "daylight_through_a_10_nm_film_percent": 17, "width_of_hyperbolic_range_eV": 0.0, "absorption_of_a_small_sphere_in_water_um2_per_um3": {"400 to 700 nm": 10, "700 to 1350 nm": 5.9}, "mean_interband_ε2_from_800_to_2500_nm": 19}, "ground_state": {"method": "r²SCAN", "program": "dft", "energy_above_hull_meV_per_atom": 49, "magnetic_order": "none"}, "notes_on_the_results": {"notes": ["The free electrons' plasma energy is 5.30 eV (5.8 across c and 4.0 along c). The plasmon is given for light polarised across c, where the crystal conducts best. That polarisation's ε₁ first rises through zero at 1.35 eV, but with an ε₂ of 16 that is too damped to count as a plasmon. The lowest zero that is sharp, or has little loss, is the plasmon at 13.13 eV.", "Up to 8 eV, the mean ε₂ of the transitions between bands has a local peak of 27 at 2.0 eV. For light polarised across c, the ε₂ of the transitions between bands is already over 1 at 0.3 eV, the lowest energy that is looked at, so no onset is given. A clear window, in which it stays under 1 just above the plasmon, is looked for only where the plasmon lies under 5 eV.", "At 633 nm, depending on the polarisation, it reflects 58% across c and 54% along c, a contrast of 4 points.", "Between 0.5 and 5 eV, a small sphere of it in water absorbs with its most prominent peak at 1.32 eV, where its cross-section for each volume is 7.6 μm² per μm³ and ε is −2.0 + 15i for the polarisation that absorbs most. By 5 eV that cross-section has risen further, to 79. The sphere's plasmon needs ε₁ near −3.5 and a small ε₂.", "From 2.06 eV to 2.72 eV, ε₁ is negative for one polarisation and positive for another, and that is the widest of several such stretches. But to count as hyperbolic it has to be larger in size than ε₂ in both, and no such range is 0.05 eV wide. Within that stretch it comes nearest at 2.18 eV, where ε is −5.1 + 27i across c and 4.4 + 24i along c."]}, "run_times": {"this_property": ["r²SCAN single point with independent-particle optics (10 atoms, 324 k-points, 162-point k-mesh for the optics, 109 bands, k·p interpolation between the k-points): 3.2 min on 4 vCPUs (Intel Xeon)."]}}